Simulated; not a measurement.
{"material": "amorphous Ta₄₈Hf₄₀Si₁₂ oxide", "family": "amorphous high-κ oxides", "design": {"base": "Ta", "second": "Hf", "second_percent": 40, "third": "Si", "third_percent": 12, "fourth": null, "fourth_percent": 0, "nitrogen": 0}, "nominal_atomic_percent": {"Hf": 12.35, "O": 69.14, "Si": 3.7, "Ta": 14.81}, "method": "One cell of this glass, which learned potentials quenched from the melt and DFT then relaxed. One cell's values scatter about the glass's. Springs kept the hot anions from pairing. So fast a quench leaves more disorder than a real glass has, and the composition may really crystallise or unmix. VASP then calculated the cells in r²SCAN+rVV10 at one k-point, without spin. A learned potential proposes how the ions follow a strain or a field, and directions in which it slides are pinned. That can leave one cell's modulus a fifth too high. The moduli are Voigt's averages, an upper bound. Neighbours are counted within 1.32 times the cation's usual distance to its three nearest anions, and their means are over the cations. The mean bond length averages each kind of bond's median. The formation energy is from the elements' crystals and molecules, with no correction. The electrons' responses are plain r²SCAN's. The spectrum is of independent electrons on a finer mesh, with the empty bands raised by HSE06's shift. Tauc's line is fitted where α is 30,000 to 200,000 per cm, and no gap is given where it ends well below the cells' lowest transitions. The index is at 633 nm, from ε∞ in a finite field, with that spectrum's dispersion.", "check_against_measurements": {"summary": "Against measurements on dense films and bulk glasses of oxides and oxynitrides, this method's mean error, and its root-mean-square error in a change, were: density 1% low and 5% (45 cases); Young's modulus 18% low and 21% (29 cases); index 1% high and 3% (34 cases); dielectric constant κ 3% low and 37% (76 cases); Tauc gap 13% low and 23% (31 cases, and 1 with no value). Over amorphous materials of all sorts, they were 1% high and 2% for 50 bond lengths, and 1% high and 13% for 53 coordination numbers. No formation energy or thermal conductivity was compared.", "properties": {"density": {"bar": "met", "least_change_taken_as_resolved": "12%"}, "Young's modulus": {"bar": "missed, with an error in a change of 21% (23% among films), against a bar of 11% and 64% for predicting no change", "least_change_taken_as_resolved": "26%"}, "refractive index": {"bar": "missed, with an error in a change of 4.1% among films, against a bar of 3.5% and 19% for predicting no change", "least_change_taken_as_resolved": "7%"}, "dielectric constant κ": {"bar": "missed, with an error in a change of 37% (45% among films), against a bar of 15% and 90% for predicting no change", "least_change_taken_as_resolved": "57%"}, "Tauc gap": {"bar": "missed, with an error in a change of 23%, against a bar of 9% and 39% for predicting no change", "least_change_taken_as_resolved": "26%"}, "mean bond length": {"bar": "missed, with an error in a change of 2.7% among films, against a bar of 2% and 22% for predicting no change", "least_change_taken_as_resolved": "4%"}, "mean coordination number": {"bar": "missed, with an error in a change of 13% (15% among films), against a bar of 10% and 69% for predicting no change", "least_change_taken_as_resolved": "17%"}}}, "atoms_in_the_cell": {"Hf": 12, "O": 67, "Si": 4, "Ta": 14}, "density_g_per_cm3": 7.435, "youngs_modulus_gpa": 99.787, "mean_coordination": 5.6, "mean_bond_length_angstrom": 1.995, "formation_energy_ev_per_atom": -3.27, "static_dielectric_constant": 13.862, "refractive_index": 1.993, "tauc_gap_ev": 4.921, "bulk_modulus_gpa": 81.976, "shear_modulus_gpa": 38.465, "electronic_dielectric_constant": 3.845, "hse06_gap_between_levels_at_gamma_ev": 4.825, "failures": [], "structure_from_the_learned_potential": {"cubic_cell_side_angstrom": 10.956, "positions_angstrom": {"Hf": [[0.877, 10.757, 5.318], [3.066, 2.372, 4.283], [1.831, 0.818, 1.614], [10.897, 3.322, 6.252], [4.97, 2.668, 7.484], [9.151, 5.397, 0.418], [0.137, 5.382, 8.725], [0.424, 7.414, 6.186], [7.796, 3.921, 5.207], [8.815, 2.36, 8.6], [3.506, 8.86, 10.82], [6.075, 6.659, 0.526]], "O": [[0.404, 5.291, 6.689], [2.809, 9.806, 5.172], [7.021, 5.251, 3.765], [7.828, 5.86, 6.006], [8.884, 2.924, 6.557], [9.732, 10.866, 5.188], [4.683, 9.151, 7.005], [8.514, 8.731, 7.018], [8.504, 0.576, 7.606], [2.057, 5.862, 8.977], [5.785, 4.967, 10.18], [2.387, 7.379, 6.47], [2.822, 10.792, 8.035], [6.848, 2.662, 3.867], [8.581, 3.504, 10.507], [6.873, 2.976, 8.704], [0.521, 10.785, 9.386], [3.102, 4.643, 0.143], [0.082, 10.852, 1.274], [5.918, 9.107, 0.84], [0.221, 4.902, 10.784], [6.83, 0.577, 5.399], [5.659, 7.222, 5.537], [1.237, 8.008, 2.258], [0.793, 9.475, 7.085], [6.469, 1.286, 10.53], [1.328, 3.642, 4.599], [0.734, 1.523, 6.267], [4.999, 5.722, 1.939], [4.806, 9.939, 9.554], [4.31, 3.914, 3.854], [7.339, 9.119, 4.355], [7.5, 9.452, 9.194], [3.084, 10.486, 0.91], [9.213, 5.865, 9.369], [5.295, 0.731, 7.761], [3.557, 2.528, 6.177], [0.575, 6.445, 4.339], [10.903, 3.628, 2.002], [6.786, 0.187, 2.787], [4.393, 5.773, 7.605], [4.016, 3.507, 8.93], [0.252, 8.852, 4.662], [4.596, 7.105, 10.093], [7.317, 4.816, 1.17], [3.349, 7.344, 3.864], [9.257, 1.08, 10.068], [3.426, 7.517, 1.272], [10.423, 7.287, 7.947], [9.206, 7.256, 4.549], [8.154, 10.277, 0.681], [10.606, 3.411, 8.334], [4.629, 1.149, 3.912], [7.969, 7.109, 10.943], [9.746, 4.16, 4.553], [1.405, 2.125, 0.049], [1.678, 0.761, 3.692], [6.92, 7.496, 2.53], [2.094, 8.74, 9.461], [10.011, 6.162, 2.199], [1.901, 5.465, 2.373], [9.273, 9.045, 2.465], [6.14, 4.091, 6.47], [5.602, 2.933, 1.29], [6.954, 6.91, 8.381], [2.528, 2.697, 2.207], [9.834, 8.741, 10.07]], "Si": [[4.395, 10.398, 7.992], [2.542, 7.0, 2.487], [6.216, 1.119, 4.001], [1.522, 9.904, 8.482]], "Ta": [[1.582, 3.783, 0.821], [6.679, 3.332, 10.679], [0.285, 4.737, 3.469], [10.543, 7.84, 3.134], [7.401, 9.418, 2.323], [3.673, 8.27, 5.541], [6.11, 6.036, 7.012], [10.097, 10.54, 10.671], [8.704, 7.794, 8.841], [8.258, 10.442, 6.16], [7.383, 7.132, 4.415], [5.685, 4.213, 2.691], [3.771, 5.363, 9.464], [6.583, 10.401, 10.435]]}}, "structure_relaxed_by_dft": {"cubic_cell_side_angstrom": 10.938, "positions_angstrom": {"Hf": [[0.882, 10.75, 5.302], [3.064, 2.39, 4.291], [1.84, 0.839, 1.61], [10.884, 3.335, 6.243], [5.002, 2.64, 7.474], [9.116, 5.38, 0.435], [0.131, 5.399, 8.709], [0.294, 7.438, 6.145], [7.809, 3.902, 5.192], [8.823, 2.375, 8.601], [3.465, 8.844, 10.794], [5.998, 6.691, 0.569]], "O": [[0.304, 5.332, 6.655], [2.803, 9.775, 5.186], [7.036, 5.246, 3.764], [7.85, 5.835, 6.004], [8.878, 2.916, 6.554], [9.713, 10.858, 5.172], [4.659, 9.077, 7.028], [8.548, 8.706, 7.008], [8.492, 0.586, 7.603], [2.058, 5.833, 8.921], [5.769, 4.996, 10.189], [2.274, 7.384, 6.449], [2.792, 10.752, 8.013], [6.864, 2.643, 3.841], [8.57, 3.504, 10.486], [6.878, 3.007, 8.681], [0.481, 10.76, 9.374], [3.095, 4.671, 0.122], [0.081, 10.852, 1.31], [5.901, 9.093, 0.828], [0.216, 4.924, 10.768], [6.804, 0.565, 5.394], [5.694, 7.192, 5.525], [1.278, 7.959, 2.178], [0.735, 9.476, 7.054], [6.463, 1.303, 10.483], [1.351, 3.673, 4.626], [0.743, 1.536, 6.248], [4.971, 5.67, 1.942], [4.764, 9.907, 9.55], [4.324, 3.915, 3.877], [7.353, 9.096, 4.342], [7.492, 9.433, 9.162], [3.075, 10.481, 0.888], [9.18, 5.852, 9.37], [5.296, 0.689, 7.754], [3.568, 2.502, 6.187], [0.6, 6.462, 4.299], [10.895, 3.612, 1.996], [6.778, 0.178, 2.776], [4.381, 5.763, 7.55], [4.058, 3.485, 8.928], [0.275, 8.879, 4.584], [4.553, 7.109, 10.053], [7.307, 4.758, 1.204], [3.343, 7.285, 3.886], [9.232, 1.084, 10.064], [3.56, 7.549, 1.33], [10.423, 7.306, 7.993], [9.257, 7.271, 4.592], [8.116, 10.264, 0.661], [10.608, 3.421, 8.322], [4.618, 1.158, 3.89], [7.913, 7.078, 0.02], [9.745, 4.145, 4.533], [1.425, 2.123, 0.023], [1.7, 0.77, 3.686], [6.866, 7.484, 2.546], [2.045, 8.71, 9.444], [9.988, 6.132, 2.214], [1.924, 5.447, 2.346], [9.248, 8.982, 2.404], [6.143, 4.056, 6.43], [5.544, 2.931, 1.269], [6.952, 6.887, 8.371], [2.516, 2.721, 2.208], [9.798, 8.711, 10.12]], "Si": [[4.366, 10.35, 7.981], [2.597, 6.969, 2.472], [6.204, 1.111, 3.987], [1.475, 9.879, 8.459]], "Ta": [[1.581, 3.788, 0.8], [6.653, 3.347, 10.662], [0.306, 4.739, 3.457], [10.569, 7.833, 3.087], [7.376, 9.39, 2.302], [3.629, 8.215, 5.56], [6.123, 5.997, 6.997], [10.061, 10.524, 10.693], [8.687, 7.772, 8.859], [8.248, 10.426, 6.157], [7.411, 7.12, 4.423], [5.706, 4.179, 2.697], [3.78, 5.354, 9.417], [6.552, 10.393, 10.388]]}}, "run_times": ["melt and quench on the learned potential PET-MAD-S 1.6, 6 runs (97 to 104 atoms): 7,212 to 8,776 s each on 4 vCPUs (AMD EPYC).", "r²SCAN+rVV10 relaxation in VASP, 6 runs (97 to 104 atoms): 458 to 3,772 s each on 16 vCPUs (AMD EPYC, Intel Xeon).", "r²SCAN response to a field in VASP, 4 runs (97 to 104 atoms): 937 to 4,345 s each on 16 vCPUs (AMD EPYC, Intel Xeon).", "r²SCAN response to a field in VASP (again, by damped steps, as the Born charges had missed their sum rule), 2 runs (97 to 104 atoms): 2,026 to 3,467 s each on 16 vCPUs (AMD EPYC).", "r²SCAN+rVV10 force constants in VASP, 4 runs (97 to 104 atoms): 519 to 882 s each on 16 vCPUs (AMD EPYC, Intel Xeon).", "r²SCAN+rVV10 elastic constants in VASP, 6 runs (97 to 104 atoms): 806 to 1,398 s each on 16 vCPUs (AMD EPYC, Intel Xeon).", "HSE06 levels in VASP, 4 runs (97 to 104 atoms): 212 to 348 s each on 16 vCPUs (AMD EPYC, Intel Xeon).", "r²SCAN optical spectrum in VASP, 4 runs (97 to 104 atoms): 492 to 811 s each on 16 vCPUs (AMD EPYC, Intel Xeon)."]}